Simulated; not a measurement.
{"formula": "Ta2CS2", "space_group": "P-3m1", "property": "phonon-limited electrical resistivity", "method": {"name": "An attempt at harmonic phonons and their coupling to the electrons by linear response in r²SCAN, without spin–orbit coupling", "program": "dft", "known_error": "In our tests, several metals that have been made had an imaginary phonon in PBEsol, and of the 48 that didn't, three had one in r²SCAN."}, "notes": ["The second relaxation and the linear response have no dispersion forces."], "structure": {"cell": {"a": 3.275, "c": 8.623}, "sites": [["Ta", "2d", "1/3", "2/3", 0.1369], ["C", "1a", 0, 0, 0], ["S", "2d", "1/3", "2/3", 0.6769]], "relaxed_in": "r²SCAN+rVV10", "starting_structure": "a calculated one from the Materials Project"}, "values": {"resistivity_300K_microohm_cm": null}, "ground_state": {"method": "r²SCAN+rVV10", "program": "dft", "energy_above_hull_meV_per_atom": 14, "magnetic_order": "none"}, "notes_on_the_results": {"notes": ["No value is given. In r²SCAN it has an imaginary harmonic phonon, of 5.8i meV at q = (0.33, 0.33, 0) in the reciprocal axes of the cell that is given. The crystal may distort, or be held by its atoms' own motion, or the functional may be wrong. In that phonon, Ta has 99% of the atoms' mean square displacement. That displacement is 100% in the plane of a and b. Of the mean square motion between Ta and its nearest neighbours (C), 36% is along the bonds and the rest across them. The run stops at the first phonon past about 2.5i meV, so any that it hadn't reached may be more strongly imaginary. For the linear response, the crystal was first relaxed again in r²SCAN, where its volume is 3.8% larger and its cell's proportions change by 3%. Spin–orbit coupling is left out, which may matter with Ta.", "The remaining notes are on the crystal's structure and ground state.", "The crystal lies 14 meV per atom above another structure of this formula, one from our own calculations in space group P3m1."]}, "run_times": {"this_property": ["r²SCAN single point (5 atoms, 144 k-points): 7 s on 4 vCPUs (AMD EPYC).", "r²SCAN relaxation (5 atoms, 605 k-points, 6 steps): 14 s on 4 vCPUs (AMD EPYC).", "r²SCAN relaxation (5 atoms, 1,125 k-points, 3 steps): 8 s on 16 vCPUs (AMD EPYC).", "r²SCAN DFPT electron–phonon coupling with its ground state, Boltzmann resistivity and Eliashberg equations, stopped early after an imaginary phonon (5 atoms, 288 k-points, 36-point q-mesh): 12 min on 16 vCPUs (AMD EPYC).", "Together these used 3.1 vCPU-hours."]}}